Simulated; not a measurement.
{"formula": "CuSbTe2", "space_group": "Pnma", "property": "lattice thermal conductivity", "of": {"temperature_K": 300}, "method": {"name": "the phonons' Boltzmann equation with three-phonon, four-phonon and isotope scattering, and wave-like tunnelling between branches, on forces from r²SCAN+rVV10", "program": "The DFT code, phono3py 4.13 and FourPhonon 1.3, with our own scripts for the force constants", "known_error": "In our test of r²SCAN+rVV10 near 300 K on 14 crystals of layers or chains, and none of molecules, it was typically a factor of 1.4 from the measured value, and mostly too high."}, "notes": ["The crystal is taken as perfectly ordered, and any mixing of its elements on one kind of site, as in a solid solution, would usually lower the conductivity, and greatly if their masses differ widely.", "The conductivity is a mean over directions, for the perfect lattice as it is at 0 K, whether or not that survives to this temperature.", "The force constants were fitted to the forces in 86 randomly displaced supercells, with Born charges found by perturbation theory with r²SCAN.", "Across weak bonds the value is the least sure: in three layered crystals, other random supercells moved it by 11 to 24%, and the ratio of the best direction to the worst by up to 37%.", "The strongest bonds set the cubic forces' share, which says little of a loosely held atom.", "The carriers' medians are weighted by the heat that each mode carries, and that of the free path needn't be the product of the other two. These medians follow whichever modes still carry the heat, so more scattering can raise them.", "The carriers' speed along a direction is only its part that way, and the figures that name no direction are of the mean.", "Branches are counted from the lowest at each wavevector.", "The phonons' mesh has 405 wavevectors, and a listed mode's share of the heat is that of all its equivalent wavevectors together. The modes nearest Γ also stand for the longer waves that the mesh misses, so their shares, and those of the lowest frequencies, depend on the mesh.", "Tunnelling between branches is in the conductivity, and is left out of the shares of the heat and of the medians.", "An element's sites are numbered in the order in which the structure lists them.", "Wavevectors q are in the reciprocal axes of the conventional cell.", "The values leave out spin–orbit coupling.", "The remaining notes are on the crystal's structure and ground state.", "r²SCAN+rVV10 puts Cu's and Ag's filled d levels too high, so such a compound's gap is typically 0.6 to 1.1 eV too narrow, and can close."], "caution": "The crystal's structure or ground state is in some doubt; see the notes after the results.", "structure": {"cell": {"a": 6.811, "b": 4.259, "c": 15.766}, "sites": [["Cu", "4c", 0.2373, 0.25, 0.1723], ["Sb", "4c", 0.2788, 0.25, 0.9442], ["Te", "4c", 0.1106, 0.25, 0.3253], ["Te", "4c", 0.3765, 0.25, 0.5979]], "relaxed_in": "r²SCAN+rVV10", "starting_structure": "a calculated one from the Alexandria database"}, "values": {"conductivity_W_per_m_K": 1.5, "conductivity_by_axis_W_per_m_K": {"a": 1.4, "b": 2.1, "c": 0.85}, "isotopically_pure_conductivity_W_per_m_K": 1.5, "conductivity_in_100_nm_grains_W_per_m_K": 1.0, "conductivity_by_axis_within_one_100_nm_grain_W_per_m_K": {"a": 0.94, "b": 1.5, "c": 0.58}, "frequency_below_which_heat_is_carried_in_100_nm_grains_cm-1": {"50%": 35, "90%": 75}, "percent_of_heat_by_the_lowest_three_branches_in_100_nm_grains": 44, "lattice_thermal_diffusivity_mm2_per_s": 1.0, "isochoric_heat_capacity_MJ_per_m3_K": 1.41, "heat_carriers": {"median_free_path_nm": 34, "median_speed_km_per_s": 1.5, "median_lifetime_ps": 21, "percent_of_heat_capacity_that_carries_half_the_heat": 0.76}, "heat_carriers_along_the_best_direction": {"median_speed_km_per_s": 1.2, "median_lifetime_ps": 16, "percent_of_heat_capacity_that_carries_half_the_heat": 0.87}, "heat_carriers_along_the_worst_direction": {"median_speed_km_per_s": 1.1, "median_lifetime_ps": 27, "percent_of_heat_capacity_that_carries_half_the_heat": 0.21}, "frequency_below_which_heat_is_carried_cm-1": {"50%": 27, "90%": 61}, "percent_of_heat_by_frequency_cm-1": {"0 to 10": 7, "10 to 20": 29, "20 to 30": 20, "30 to 40": 16, "40 to 50": 9, "50 to 60": 7, "60 to 70": 3, "70 to 80": 2, "80 to 90": 0, "90 to 100": 1, "over 100": 5}, "percent_of_heat_by_branch": {"1": 23, "2": 23, "3": 13, "4": 5, "5": 3, "6": 3, "7 to 48": 30}, "modes_that_carry_the_most_heat": [{"branch": 1, "at": "q = (0, 1/15, 0)", "equivalent_wavevectors": 2, "frequency_cm-1": 10, "speed_km_per_s": 1.8, "lifetime_ps": 220, "percent_of_heat": 3.8}, {"branch": 3, "at": "q = (0, 1/15, 0)", "equivalent_wavevectors": 2, "frequency_cm-1": 18, "speed_km_per_s": 3.3, "lifetime_ps": 63, "percent_of_heat": 3.5}, {"branch": 2, "at": "q = (1/9, 1/15, 0)", "equivalent_wavevectors": 4, "frequency_cm-1": 16, "speed_km_per_s": 2.0, "lifetime_ps": 88, "percent_of_heat": 3.4}, {"branch": 3, "at": "q = (1/9, 0, 0)", "equivalent_wavevectors": 2, "frequency_cm-1": 19, "speed_km_per_s": 3.4, "lifetime_ps": 52, "percent_of_heat": 3.3}, {"branch": 1, "at": "q = (0, 1/15, 1/3)", "equivalent_wavevectors": 4, "frequency_cm-1": 15, "speed_km_per_s": 1.6, "lifetime_ps": 80, "percent_of_heat": 2.3}, {"branch": 2, "at": "q = (0, 1/15, 1/3)", "equivalent_wavevectors": 4, "frequency_cm-1": 15, "speed_km_per_s": 1.7, "lifetime_ps": 65, "percent_of_heat": 2.3}, {"branch": 2, "at": "q = (1/9, 0, 1/3)", "equivalent_wavevectors": 4, "frequency_cm-1": 16, "speed_km_per_s": 1.8, "lifetime_ps": 59, "percent_of_heat": 2.2}, {"branch": 1, "at": "q = (1/9, 1/15, 1/3)", "equivalent_wavevectors": 8, "frequency_cm-1": 17, "speed_km_per_s": 1.5, "lifetime_ps": 48, "percent_of_heat": 2.2}], "heat_capacity_weighted_anharmonic_linewidth_percent_of_frequency": 2.7, "cubic_forces_at_classical_thermal_displacements_percent_of_harmonic": 23, "four_phonon_percent_of_heat_carrying_phonons_scattering": 14, "tunnelling_percent_of_conductivity": 7}, "measured": ["Measured on CuSbTe2 (phase not stated): thermal conductivity 1.34 W/(m K)."], "ground_state": {"method": "r²SCAN+rVV10", "program": "dft", "energy_above_hull_meV_per_atom": 22, "magnetic_order": "none"}, "notes_on_the_results": {"notes": ["The conductivity would be 17% higher without four-phonon scattering, and 2% lower in the relaxation-time approximation.", "Our own correction for the longest sound waves, which phono3py's mesh samples poorly, gives 13% of the conductivity.", "The grains' walls are taken to scatter every phonon. The conductivity in grains includes 0.10 W/(m K) of tunnelling, which was calculated again with the walls' scattering added to the modes' widths. The values by axis within one grain include tunnelling.", "Tunnelling isn't calculated again for the mean values without four-phonon scattering and with one isotope of each element, but is held at 0.10 W/(m K).", "By the fitted force constants, the lowest optical mode at Γ is 21 cm⁻¹, moving the atoms mostly along b, with 56% of its kinetic energy on Sb and 41% on Te (34% on Te1); and the lowest mode of the waves that double the cell, at q = (0, 0, 1/2), is 17 cm⁻¹, moving the atoms mostly along b, with 48% of its kinetic energy on Te (32% on Te1 and 16% on Te2) and 44% on Sb. Under 40 cm⁻¹ the fit can be off by tens of cm⁻¹, and can hide a weak instability. A mode can be low because its atoms are heavy, so these shares needn't show which atom is held most loosely.", "A separate calculation of its harmonic spectrum, by frozen waves, found no imaginary mode at its own wavevectors.", "The remaining notes are on the crystal's structure and ground state.", "Learned potentials relaxed some other structures of this formula and put them higher, and DFT didn't calculate them, so one may still be lower."]}, "run_times": {"this_property": ["Drawing of randomly displaced supercells: 2 s on 4 vCPUs (AMD EPYC).", "r²SCAN+rVV10 single point, 90 runs: from 6 s (48 atoms, 4 k-points) to 86 s (80 atoms, 4 k-points) on 16 vCPUs, summing to 46 min.", "r²SCAN DFPT permittivity and Born charges with their ground state (16 atoms, 84 k-points, 504-point k-mesh for the density and further k-points of its own for the field's response): 8.9 min on 16 vCPUs (Intel Xeon).", "phono3py and FourPhonon, phonon Boltzmann transport with three-phonon scattering and randomly sampled four-phonon processes, after a fit of force constants to given forces (16 atoms, 405 three-phonon q-points): 3.1 min on 16 vCPUs (AMD EPYC).", "Together these used 15 vCPU-hours."]}}